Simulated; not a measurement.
{"formula": "LaMn2CmO6", "space_group": "Pmc2_1", "property": "refractive index and optical absorption", "method": {"name": "r²SCAN+U by independent particles, moved to HSE06's gap, without excitons, local fields, phonons or spin–orbit coupling", "program": "dft", "known_error": "We have no test on magnets, and in our tests on 54 other crystals with direct gaps over 1.2 eV, it missed the refractive index measured below the gap by 3% on average."}, "notes": ["HSE06 can hold up moments and open a false gap in a compound that is really a metal, as many with one d electron or a mixed valence are.", "The onsets share the error of HSE06's gap. We have no test on such magnets, and in our tests on four magnetic dioxides of actinides HSE06 missed the measured gap by 0.3 eV on average.", "The remaining notes are on the crystal's structure and ground state.", "Nearly all the compounds of Cm from which the hull is built are copies of like elements' compounds, so a missing competing phase is likelier than usual.", "In our tests on oxides, the gap in r²SCAN with a U missed measured ones by 0.5 eV on average, and was about as often too wide as too narrow.", "r²SCAN+U can choose the wrong magnetic order, or give one to a crystal that really has none."], "caution": "Some of these results are doubtful; see the notes after them.", "structure": {"cell": {"a": 7.634, "b": 5.47, "c": 5.829}, "sites": [["La", "2a", 0, 0.2387, 0], ["Mn", "4c", 0.2535, 0.2483, 0.4401], ["Cm", "2b", 0.5, 0.2641, 0.8698], ["O", "2a", 0, 0.329, 0.4247], ["O", "2b", 0.5, 0.1534, 0.4674], ["O", "4c", 0.2105, 0.0343, 0.755], ["O", "4c", 0.2992, 0.4676, 0.1262]], "relaxed_in": "r²SCAN+U (U = 1.7 eV on Mn)", "starting_structure": "a guess, made by putting other elements into another crystal's structure, with its cell estimated from like compounds, by learned potentials and a fit to DFT's volumes"}, "values": {"refractive_index_at_long_wavelengths": 2.38, "electronic_permittivity": 5.64, "refractive_index_at_589_nm": 2.61, "refractive_index_at_589_nm_by_polarisation": {"along a": 2.47, "along b": 2.72, "along c": 2.62}, "birefringence_at_long_wavelengths": 0.123, "birefringence_at_589_nm": 0.249, "abbe_number": null, "onset_of_direct_absorption_at_1_per_μm_eV": 2.43, "onset_above_band_gap_eV": 0.99, "onset_of_direct_absorption_at_10_per_μm_eV": 2.76, "direct_absorption_at_589_nm_per_μm": 0.064, "efficiency_of_an_ideal_solar_cell_0.5_μm_thick_by_direct_absorption_percent": 8.3}, "ground_state": {"method": "r²SCAN+U", "program": "dft", "energy_above_hull_meV_per_atom": 5, "magnetic_order": "ferrimagnetic"}, "notes_on_the_results": {"notes": ["Every transition is moved up by 1.29 eV, which makes the least direct gap 1.47 eV, as in HSE06. The band gap in HSE06 is 1.45 eV, and without phonons nothing is absorbed between the two.", "The transition across r²SCAN+U's least direct gap, at Γ, is forbidden or nearly so: its Kane energy 2|p|²/m is under 0.01 eV. No transition at that point up to 3.0 eV higher has a mean Kane energy of 1 eV.", "Direct absorption that is under 1 per μm, but can still matter in a thick piece, begins at the least direct gap of 1.47 eV.", "Some polarisation reaches 1 per μm at 2.42 eV, and at 2.75 eV all of them do, a spread of 0.33 eV. By axis, it is first reached at 2.75 eV along a, 2.43 eV along b and 2.42 eV along c.", "Up to 8 eV, the mean ε₂, smoothed by 0.1 eV, has a peak of 5.9 at 3.4 eV.", "Light of 589 nm lies above the direct gap, so the index there is the real part of a complex one, which we haven't tested and which can change fast with the wavelength. The mean index rises by 0.3805 from 656 to 486 nm, for an Abbe number of 4.2, which doesn't count, since the crystal absorbs at or near those wavelengths.", "Sunlight (AM1.5G) offers 31.0 mA/cm² above the band gap of 1.45 eV, of which a film 500 nm thick on a mirror, with no reflection at its front, absorbs 8.1. With only the radiative loss of a perfect absorber with that gap, a film's efficiency would be 8.3%. That is as uncertain as the absorption near the edge.", "The shift exceeds the gap that it corrects, so the strength of the absorption near the edge is uncertain. Where that absorption is strong, the index is uncertain too, even at long wavelengths. In a magnet one shift for all transitions is crude, and those within an ion's own shell, which colour many such crystals, are missing. If p, d or f levels of Cm form a band edge, spin–orbit coupling mixes them, which can brighten a weak or forbidden transition, though not one that parity forbids, and can shrink the spread between polarisations. r²SCAN+U misplaces the f levels of La and Cm, so the transitions from or to them are unreliable."]}, "run_times": {"this_property": ["HSE06 single point with band energies (20 atoms, 36 k-points, bands at 7 k-points, spin-polarised): 11 min on 16 vCPUs (Intel Xeon).", "r²SCAN+U single point with independent-particle optics, 2 runs (20 atoms, 392 k-points, spin-polarised): 5.0 min (1 k-point for the optics, 92 empty bands) and 35 min (123 empty bands, k·p interpolation between the k-points) on 16 vCPUs (Intel Xeon).", "Together these used 14 vCPU-hours."]}}